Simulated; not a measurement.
{"series": "A molecule breaks one of a surface atom's bonds (the etchant: H₂O; the proton's relay: none; the surface: Si(100)-(2×1), with one Br on each dimer atom; the site: 1; the atom's end groups at first: Br; the kind of bond: one to the solid; the earlier steps' gas: Br₂)", "what_changes": "the number of earlier steps on that atom", "about": "These values are gathered from the members' own records, and the series may have further members that aren't given here. A pair of members is compared in the methods that have both. The methods disagree on it if two put it in opposite orders, each by more than any stated margin, and it's otherwise too close to tell if one is within that margin. Signs are counted likewise. A percentage is null where the mean size is within the margin. Agreement between methods doesn't show that they're right.", "quantities": [{"quantity": "the barrier from the lowest earlier minimum on the surface to the saddle, in eV", "methods_and_checks": ["Plane-wave PAW DFT on slabs in VASP 6.6.1, with no zero-point terms. A learned potential proposed the structures, r²SCAN+rVV10 converged them, and any other method is a single point on those. Where 17 saddles from the same search were set against experiments, mostly for small molecules on silicon and metals, r²SCAN+rVV10's energy from the gas was off by 0.38 eV on average (70% of their mean size), and too low in 16. Against seven measured activation energies of eliminations from silanes, halodisilanes and germanes in the gas, r²SCAN+rVV10 with zero-point terms was off by 0.18 eV on average (8%), and missed our mark on the changes between like reactions (0.28 eV off, or about 100% of their mean size). On those molecules ωB97M-V (7%) and CCSD(T) (5%) met our marks. The highest step of one atom's removal didn't predict the measured activation energies of eight whole etches of Si and SiO₂, and missed our mark. Three of those, all by halogens or their atoms, had a stage for which no path to a stable product was found, and the other five were off by 0.8 eV on average (about 80%). These checks, and any counts of repeated searches, are from calculations in our DFT code, another code. The quickest 26 of 28 steps that were searched afresh in both codes had the same sort of outcome, though in one a search found only a part of the path. Their r²SCAN+rVV10 barriers and other energies differed by a mean 0.018 eV (under 2%), and by at most 0.05 eV but for two reaction energies (0.13 and 0.28 eV), whose searches probably found different products. The other 2 weren't compared. RPBE has no dispersion term, so can put a state that dispersion binds, as it does a large adsorbed molecule, far too high. The methods' agreement is therefore also counted without it. A value “on a cluster” is a hybrid's on the slab, corrected to the named method on a cluster that is cut from it, and so isn't independent of that hybrid's."]}, {"quantity": "the largest rise on the whole way from the reactants to the products, any desorption included, in eV", "methods_and_checks": ["Plane-wave PAW DFT on slabs in VASP 6.6.1, with no zero-point terms. A learned potential proposed the structures, r²SCAN+rVV10 converged them, and any other method is a single point on those. Where 17 saddles from the same search were set against experiments, mostly for small molecules on silicon and metals, r²SCAN+rVV10's energy from the gas was off by 0.38 eV on average (70% of their mean size), and too low in 16. Against seven measured activation energies of eliminations from silanes, halodisilanes and germanes in the gas, r²SCAN+rVV10 with zero-point terms was off by 0.18 eV on average (8%), and missed our mark on the changes between like reactions (0.28 eV off, or about 100% of their mean size). On those molecules ωB97M-V (7%) and CCSD(T) (5%) met our marks. The highest step of one atom's removal didn't predict the measured activation energies of eight whole etches of Si and SiO₂, and missed our mark. Three of those, all by halogens or their atoms, had a stage for which no path to a stable product was found, and the other five were off by 0.8 eV on average (about 80%). These checks, and any counts of repeated searches, are from calculations in our DFT code, another code. The quickest 26 of 28 steps that were searched afresh in both codes had the same sort of outcome, though in one a search found only a part of the path. Their r²SCAN+rVV10 barriers and other energies differed by a mean 0.018 eV (under 2%), and by at most 0.05 eV but for two reaction energies (0.13 and 0.28 eV), whose searches probably found different products. The other 2 weren't compared. RPBE has no dispersion term, so can put a state that dispersion binds, as it does a large adsorbed molecule, far too high. The methods' agreement is therefore also counted without it. A value “on a cluster” is a hybrid's on the slab, corrected to the named method on a cluster that is cut from it, and so isn't independent of that hybrid's."]}, {"quantity": "the saddle's energy from the gas, in eV", "methods_and_checks": ["Plane-wave PAW DFT on slabs in VASP 6.6.1, with no zero-point terms. A learned potential proposed the structures, r²SCAN+rVV10 converged them, and any other method is a single point on those. Where 17 saddles from the same search were set against experiments, mostly for small molecules on silicon and metals, r²SCAN+rVV10's energy from the gas was off by 0.38 eV on average (70% of their mean size), and too low in 16. Against seven measured activation energies of eliminations from silanes, halodisilanes and germanes in the gas, r²SCAN+rVV10 with zero-point terms was off by 0.18 eV on average (8%), and missed our mark on the changes between like reactions (0.28 eV off, or about 100% of their mean size). On those molecules ωB97M-V (7%) and CCSD(T) (5%) met our marks. The highest step of one atom's removal didn't predict the measured activation energies of eight whole etches of Si and SiO₂, and missed our mark. Three of those, all by halogens or their atoms, had a stage for which no path to a stable product was found, and the other five were off by 0.8 eV on average (about 80%). These checks, and any counts of repeated searches, are from calculations in our DFT code, another code. The quickest 26 of 28 steps that were searched afresh in both codes had the same sort of outcome, though in one a search found only a part of the path. Their r²SCAN+rVV10 barriers and other energies differed by a mean 0.018 eV (under 2%), and by at most 0.05 eV but for two reaction energies (0.13 and 0.28 eV), whose searches probably found different products. The other 2 weren't compared. RPBE has no dispersion term, so can put a state that dispersion binds, as it does a large adsorbed molecule, far too high. The methods' agreement is therefore also counted without it. A value “on a cluster” is a hybrid's on the slab, corrected to the named method on a cluster that is cut from it, and so isn't independent of that hybrid's."]}, {"quantity": "the adsorption energy, in eV", "methods_and_checks": ["Plane-wave PAW DFT on slabs in VASP 6.6.1, with no zero-point terms. A learned potential proposed the structures, r²SCAN+rVV10 converged them, and any other method is a single point on those. Where 17 saddles from the same search were set against experiments, mostly for small molecules on silicon and metals, r²SCAN+rVV10's energy from the gas was off by 0.38 eV on average (70% of their mean size), and too low in 16. Against seven measured activation energies of eliminations from silanes, halodisilanes and germanes in the gas, r²SCAN+rVV10 with zero-point terms was off by 0.18 eV on average (8%), and missed our mark on the changes between like reactions (0.28 eV off, or about 100% of their mean size). On those molecules ωB97M-V (7%) and CCSD(T) (5%) met our marks. The highest step of one atom's removal didn't predict the measured activation energies of eight whole etches of Si and SiO₂, and missed our mark. Three of those, all by halogens or their atoms, had a stage for which no path to a stable product was found, and the other five were off by 0.8 eV on average (about 80%). These checks, and any counts of repeated searches, are from calculations in our DFT code, another code. The quickest 26 of 28 steps that were searched afresh in both codes had the same sort of outcome, though in one a search found only a part of the path. Their r²SCAN+rVV10 barriers and other energies differed by a mean 0.018 eV (under 2%), and by at most 0.05 eV but for two reaction energies (0.13 and 0.28 eV), whose searches probably found different products. The other 2 weren't compared. RPBE has no dispersion term, so can put a state that dispersion binds, as it does a large adsorbed molecule, far too high. The methods' agreement is therefore also counted without it. A value “on a cluster” is a hybrid's on the slab, corrected to the named method on a cluster that is cut from it, and so isn't independent of that hybrid's."], "members": [{"member": "0, (*Si)₂(*SiBr)SiBr, bond to *SiBr (a dimer bond)", "r²SCAN+rVV10": -0.31, "HSE06-D3(BJ)": -0.24, "rev-vdW-DF2": -0.27, "RPBE": 0.41, "ωB97M-V on a cluster": -0.26}, {"member": "1, (*Si)₂SiBr₂, bond to *Si (a back bond)", "note": "Its own record lists a doubt. One of its site's halogens bridges two atoms. Its layer is crowded, and the value includes that strain or its relief.", "r²SCAN+rVV10": -0.24, "HSE06-D3(BJ)": -0.21, "rev-vdW-DF2": -0.2, "RPBE": 0.07, "ωB97M-V on a cluster": -0.2}, {"member": "2, (*Si)SiBr₃, bond to *Si (a back bond)", "note": "Its own record lists a doubt. One of its states has no gap, and so no true spin state. Earlier steps left its group in a pit, and the value includes the relief of any strain there. Its layer is crowded, and the value includes that strain or its relief.", "r²SCAN+rVV10": -0.18, "HSE06-D3(BJ)": -0.17, "rev-vdW-DF2": -0.16, "RPBE": 0.02, "ωB97M-V on a cluster": -0.15}], "agreement": {"margin": 0.03, "all methods but RPBE and ωB97M-V on a cluster": {"on_each_member's_sign": {"agree": 3, "disagree": 0}, "on_each_pair's_order": {"agree": 2, "disagree": 0, "too_close_to_tell": 1}}, "all methods": {"on_each_member's_sign": {"agree": 0, "disagree": 2, "too_close_to_tell": 1}, "on_each_pair's_order": {"agree": 0, "disagree": 3}}, "HSE06-D3(BJ) against r²SCAN+rVV10": {"on_each_member's_sign": {"agree": 3, "disagree": 0}, "on_each_pair's_order": {"agree": 2, "disagree": 0, "too_close_to_tell": 1}, "mean_difference": 0.0367, "mean_absolute_difference_as_percent_of_the_mean_size": 15.1, "mean_absolute_difference_in_changes_between_members_as_percent_of_their_mean_size": 46.2}, "rev-vdW-DF2 against r²SCAN+rVV10": {"on_each_member's_sign": {"agree": 3, "disagree": 0}, "on_each_pair's_order": {"agree": 3, "disagree": 0}, "mean_difference": 0.0333, "mean_absolute_difference_as_percent_of_the_mean_size": 13.7, "mean_absolute_difference_in_changes_between_members_as_percent_of_their_mean_size": 15.4}, "RPBE against r²SCAN+rVV10": {"on_each_member's_sign": {"agree": 0, "disagree": 2, "too_close_to_tell": 1}, "on_each_pair's_order": {"agree": 0, "disagree": 3}, "mean_difference": 0.41, "mean_absolute_difference_as_percent_of_the_mean_size": 168.5, "mean_absolute_difference_in_changes_between_members_as_percent_of_their_mean_size": 400.0}, "ωB97M-V on a cluster against r²SCAN+rVV10": {"on_each_member's_sign": {"agree": 3, "disagree": 0}, "on_each_pair's_order": {"agree": 3, "disagree": 0}, "mean_difference": 0.04, "mean_absolute_difference_as_percent_of_the_mean_size": 16.4, "mean_absolute_difference_in_changes_between_members_as_percent_of_their_mean_size": 15.4}}}, {"quantity": "the reaction energy, in eV", "methods_and_checks": ["Plane-wave PAW DFT on slabs in VASP 6.6.1, with no zero-point terms. A learned potential proposed the structures, r²SCAN+rVV10 converged them, and any other method is a single point on those. Where 17 saddles from the same search were set against experiments, mostly for small molecules on silicon and metals, r²SCAN+rVV10's energy from the gas was off by 0.38 eV on average (70% of their mean size), and too low in 16. Against seven measured activation energies of eliminations from silanes, halodisilanes and germanes in the gas, r²SCAN+rVV10 with zero-point terms was off by 0.18 eV on average (8%), and missed our mark on the changes between like reactions (0.28 eV off, or about 100% of their mean size). On those molecules ωB97M-V (7%) and CCSD(T) (5%) met our marks. The highest step of one atom's removal didn't predict the measured activation energies of eight whole etches of Si and SiO₂, and missed our mark. Three of those, all by halogens or their atoms, had a stage for which no path to a stable product was found, and the other five were off by 0.8 eV on average (about 80%). These checks, and any counts of repeated searches, are from calculations in our DFT code, another code. The quickest 26 of 28 steps that were searched afresh in both codes had the same sort of outcome, though in one a search found only a part of the path. Their r²SCAN+rVV10 barriers and other energies differed by a mean 0.018 eV (under 2%), and by at most 0.05 eV but for two reaction energies (0.13 and 0.28 eV), whose searches probably found different products. The other 2 weren't compared. RPBE has no dispersion term, so can put a state that dispersion binds, as it does a large adsorbed molecule, far too high. The methods' agreement is therefore also counted without it. A value “on a cluster” is a hybrid's on the slab, corrected to the named method on a cluster that is cut from it, and so isn't independent of that hybrid's."], "members": [{"member": "0, (*Si)₂(*SiBr)SiBr, bond to *SiBr (a dimer bond)", "note": "It's to the lowest product found. The path's own is +0.13 eV in r²SCAN+rVV10. ", "r²SCAN+rVV10": -0.55, "HSE06-D3(BJ)": -0.42, "rev-vdW-DF2": -0.45, "RPBE": 0.3}, {"member": "1, (*Si)₂SiBr₂, bond to *Si (a back bond)", "note": "Its own record lists a doubt. One of its site's halogens bridges two atoms. Its layer is crowded, and the value includes that strain or its relief. It's to the lowest product found, which is at another bond or site than the path. The path's own is -1.48 eV in r²SCAN+rVV10.", "r²SCAN+rVV10": -1.6, "HSE06-D3(BJ)": -1.41, "rev-vdW-DF2": -1.34, "RPBE": -0.77}, {"member": "2, (*Si)SiBr₃, bond to *Si (a back bond)", "note": "Its own record lists a doubt. One of its states has no gap, and so no true spin state. Earlier steps left its group in a pit, and the value includes the relief of any strain there. Its layer is crowded, and the value includes that strain or its relief.", "r²SCAN+rVV10": -4.19, "HSE06-D3(BJ)": -3.48, "rev-vdW-DF2": -3.57, "RPBE": -5.71, "ωB97M-V on a cluster": -3.82}], "agreement": {"margin": 0.03, "all methods but RPBE and ωB97M-V on a cluster": {"on_each_member's_sign": {"agree": 3, "disagree": 0}, "on_each_pair's_order": {"agree": 3, "disagree": 0}}, "all methods": {"on_each_member's_sign": {"agree": 2, "disagree": 1}, "on_each_pair's_order": {"agree": 3, "disagree": 0}}, "HSE06-D3(BJ) against r²SCAN+rVV10": {"on_each_member's_sign": {"agree": 3, "disagree": 0}, "on_each_pair's_order": {"agree": 3, "disagree": 0}, "mean_difference": 0.343, "mean_absolute_difference_as_percent_of_the_mean_size": 16.2, "mean_absolute_difference_in_changes_between_members_as_percent_of_their_mean_size": 15.9}, "rev-vdW-DF2 against r²SCAN+rVV10": {"on_each_member's_sign": {"agree": 3, "disagree": 0}, "on_each_pair's_order": {"agree": 3, "disagree": 0}, "mean_difference": 0.327, "mean_absolute_difference_as_percent_of_the_mean_size": 15.5, "mean_absolute_difference_in_changes_between_members_as_percent_of_their_mean_size": 14.3}, "RPBE against r²SCAN+rVV10": {"on_each_member's_sign": {"agree": 2, "disagree": 1}, "on_each_pair's_order": {"agree": 3, "disagree": 0}, "mean_difference": 0.0533, "mean_absolute_difference_as_percent_of_the_mean_size": 50.5, "mean_absolute_difference_in_changes_between_members_as_percent_of_their_mean_size": 65.1}}}]}